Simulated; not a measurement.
{"subject": "Segregation of Zn to the coincidence interface of Rh(111) with Ta-terminated WC-type TaN(0001)", "series": ["Guests at the coincidence interface of Rh(111) with Ta-terminated WC-type TaN(0001), in which the guest changes", "Zn at the interfaces of Rh (fcc), in which the other material or the faces that meet changes"], "method": "Plane-wave PAW r²SCAN, at a cutoff of 510 eV, with no spin–orbit coupling, zero-point energy or entropy. The periodic cell has 187 sites and one guest for every 1.00 nm² of the interface, 10.7 Å from its images. Its size is fixed, and its second interface, whose atoms are held, is 13.3 Å away across the Rh. The learned potential PET-MAD proposed forms at the interface from 27 starts. r²SCAN relaxed 7 of those forms, mostly the likeliest to be lowest. The perfect crystal, in a cell of 108 sites, was searched likewise. The starts had the guest both on sites and in holes, and an atom that it replaces goes to the perfect crystal. A guest beside a vacancy wasn't tried, and a large one may lie lower there. Nor was it tried on the sites of the TaN or inside that, where it may lie lower. Relaxations ran to 0.015 eV/Å, looser than the program's default, on 4 k-points with a Gaussian smearing of 0.25 eV. Each energy is a single point on 25 k-points, at a smearing of 0.15 eV, with a search for lower electronic states, extrapolated to no smearing. In those the program solves a few k-points and interpolates to the rest, which isn't its default, and the search's trials take a coarser mesh. The other cells' meshes are about as dense. The other methods are such single points on r²SCAN's lowest structures, scaled to their own volume of Rh: PBEsol (480 eV, lengths × 0.9943) and RPBE (480 eV, lengths × 1.0142). Neighbours are an element's atoms up to 1.25 times as far as its nearest. A segregation energy is a form's energy less that of the guest's lowest form in the perfect crystal, so a negative one means that the interface binds it. Whether the guest would dissolve or precipitate isn't tested.", "known_errors": "In our tests on 6 cases at interfaces, twice the area moved the lowest segregation energy by 0.04 eV on average (8% of the mean size, and at most 0.11 eV), and the change in the work of separation by 0.07 eV on average (8% of the mean size, and at most 0.18 eV). Harder searches on other potentials found a form over 0.05 eV lower, in the bulk or at the interface, in none of 20 random cases, and on the faces in 4 of 20. None of those tests had a compound wire or SiO2. ", "lab_check": "Too few measurements could be compared to pass or fail our segregation energies at interfaces. Against the only one, a loosely measured enthalpy at Al's interface with Al₂O₃, r²SCAN bound the guest too weakly, by 57% of the measured size.", "clean_interface": {"method": "r²SCAN", "surface_cells_of_wire_and_partner": [16, 13], "angle_between_their_shortest_lattice_vectors_deg": 13.9, "wire_strain_percent": 0, "partner_principal_strains_percent": [1.5, 1.5], "wire_thickness_A": 13.3, "partner_thickness_A": 10.9, "wire_atoms_in_a_full_layer": 16, "wire_atoms_added_at_the_interface": 0, "wires_outer_layers": [{"atoms": 16, "spacing_from_the_partners_first_layer_A": 2.23}], "pairs_across_the_interface": {"Rh-N": {"shortest_A": 3.6}, "Rh-Ta": {"shortest_A": 2.46, "within_3.74_A": {"pairs_per_nm2": 54.0, "mean_A": 2.97}}}, "work_of_separation_J_m2": 5.8, "work_of_parting_one_layer_within_the_wire_J_m2": 3.48, "found_by": "learned potentials' searches over translations and the number of the wire's atoms, with the lowest forms relaxed in r²SCAN. The orientation and termination were chosen, and the interface was kept sharp."}, "in_the_perfect_crystal": [{"form": "in place of Rh", "r²SCAN": {"site_without_the_guest": {"neighbours": "12 Rh at a mean 2.69 Å", "Voronoi_volume_A3": 13.7}, "guest_to_neighbours_A": {"Rh": [2.69, 2.69, 2.69, 2.69, 2.69, 2.69, 2.69, 2.69, 2.69, 2.69, 2.69, 2.69]}, "guest_Voronoi_volume_A3": 13.7, "largest_move_of_the_host_A": 0.01, "guest_Bader_charge_e": 0.52}}], "at_the_interface": [{"form": "in place of Rh, 3.4 Å from the plane", "such_places_per_nm2": 3.0, "r²SCAN": {"site_without_the_guest": {"neighbours": "12 Rh at a mean 2.71 Å", "Voronoi_volume_A3": 14.0}, "guest_to_neighbours_A": {"Rh": [2.64, 2.66, 2.66, 2.69, 2.7, 2.7, 2.71, 2.72, 2.73, 2.74, 2.78, 2.84]}, "guest_Voronoi_volume_A3": 14.1, "largest_move_of_the_host_A": 0.05, "guest_Bader_charge_e": 0.49, "segregation_energy_eV": -0.15}}, {"form": "in place of Rh, 3.3 Å from the plane", "such_places_per_nm2": 3.0, "r²SCAN": {"site_without_the_guest": {"neighbours": "12 Rh at a mean 2.71 Å", "Voronoi_volume_A3": 14.1}, "guest_to_neighbours_A": {"Rh": [2.67, 2.68, 2.69, 2.7, 2.71, 2.71, 2.73, 2.75, 2.75, 2.76, 2.77, 2.78]}, "guest_Voronoi_volume_A3": 14.3, "largest_move_of_the_host_A": 0.06, "guest_Bader_charge_e": 0.47, "segregation_energy_eV": -0.11}}, {"form": "in place of Rh, 3.4 Å from the plane", "such_places_per_nm2": 1.0, "r²SCAN": {"site_without_the_guest": {"neighbours": "12 Rh at a mean 2.70 Å", "Voronoi_volume_A3": 13.9}, "guest_to_neighbours_A": {"Rh": [2.68, 2.68, 2.68, 2.69, 2.69, 2.69, 2.71, 2.71, 2.71, 2.74, 2.74, 2.74]}, "guest_Voronoi_volume_A3": 14.0, "largest_move_of_the_host_A": 0.02, "guest_Bader_charge_e": 0.49, "segregation_energy_eV": -0.09}}, {"form": "in place of Rh, 3.4 Å from the plane (the tightest site)", "such_places_per_nm2": 3.0, "r²SCAN": {"site_without_the_guest": {"neighbours": "12 Rh at a mean 2.69 Å", "Voronoi_volume_A3": 13.7}, "guest_to_neighbours_A": {"Rh": [2.6, 2.6, 2.67, 2.67, 2.67, 2.68, 2.71, 2.73, 2.73, 2.73, 2.76, 2.76]}, "guest_Voronoi_volume_A3": 13.8, "largest_move_of_the_host_A": 0.07, "guest_Bader_charge_e": 0.48, "segregation_energy_eV": -0.09}}, {"form": "in place of Rh, 3.4 Å from the plane", "such_places_per_nm2": 3.0, "r²SCAN": {"site_without_the_guest": {"neighbours": "12 Rh at a mean 2.71 Å", "Voronoi_volume_A3": 14.0}, "guest_to_neighbours_A": {"Rh": [2.66, 2.68, 2.69, 2.69, 2.69, 2.69, 2.7, 2.72, 2.73, 2.74, 2.74, 2.8]}, "guest_Voronoi_volume_A3": 14.1, "largest_move_of_the_host_A": 0.06, "guest_Bader_charge_e": 0.48, "segregation_energy_eV": -0.08}}, {"form": "in place of Rh, 3.4 Å from the plane", "such_places_per_nm2": 3.0, "r²SCAN": {"site_without_the_guest": {"neighbours": "12 Rh at a mean 2.70 Å", "Voronoi_volume_A3": 13.9}, "guest_to_neighbours_A": {"Rh": [2.62, 2.64, 2.65, 2.68, 2.68, 2.68, 2.69, 2.7, 2.73, 2.74, 2.78, 2.87]}, "guest_Voronoi_volume_A3": 14.0, "largest_move_of_the_host_A": 0.09, "guest_Bader_charge_e": 0.48, "segregation_energy_eV": -0.07}}, {"form": "in place of Rh, 1.1 Å from the plane (the roomiest site)", "such_places_per_nm2": 3.0, "r²SCAN": {"site_without_the_guest": {"neighbours": "2 Ta at a mean 2.77 Å and 9 Rh at a mean 2.71 Å", "Voronoi_volume_A3": 14.5}, "guest_to_neighbours_A": {"Rh": [2.53, 2.55, 2.6, 2.63, 2.65, 2.66, 2.73, 2.78, 2.88], "Ta": [2.68, 3.22, 3.23]}, "guest_Voronoi_volume_A3": 14.3, "largest_move_of_the_host_A": 0.19, "guest_Bader_charge_e": 0.29, "segregation_energy_eV": 0.41}}], "lowest_form": {"segregation_energy_eV": {"r²SCAN": -0.15, "PBEsol": -0.17, "RPBE": -0.16}, "agreement": "The methods agree on the sign. In r²SCAN, PBEsol and RPBE the interface binds the guest. They span 0.02 eV, or 12% of the largest."}, "cohesion": {"method": "The cell is parted between its two materials by 13 Å of vacuum, with a dipole correction, and relaxed. The change in the work of separation is the guest's energy on the faces less that in its lowest form at the interface (Rice and Wang's measure), so a positive one strengthens it and a negative one embrittles it. This is ideal brittle parting, with no plasticity, and it matters only as far as the guest gathers there. r²SCAN relaxed 4 of the potential's forms on the faces. The two materials stay joined at the cell's second interface.", "lab_check": "This sort missed its lab check, of the sign of a guest's effect on adhesion. With the guest in the lowest form that counted on either face, r²SCAN (in some cases r²SCAN+rVV10) had the right sign in 12 of 13 cases where it lowers a measured adhesion, and in 6 of 11 where it raises one (3 of 11 before we found values on oxides' faces unsound, and stopped counting them). With the guest kept on the wire's face those were 9 of 13 and 9 of 11. Most of the measurements are loose, and a bare face can be far more reactive than a real one.", "doubts": ["Some of these results are doubtful; see the notes after them."], "with_the_guest_on_the_face_of_the_wire": {"form": "in place of Rh, in the outermost plane of the face of Rh", "r²SCAN": {"site_without_the_guest": {"neighbours": "9 Rh at a mean 2.68 Å"}, "guest_to_neighbours_A": {"Rh": [2.71, 2.71, 2.71, 2.71, 2.71, 2.71, 2.75, 2.75, 2.75]}, "largest_move_of_the_host_A": 0.03, "guest_Bader_charge_e": 0.4, "change_in_work_function_eV": -0.04, "segregation_energy_eV": -0.6}, "change_in_work_of_separation_eV_per_guest": {"r²SCAN": -0.46, "PBEsol": -0.51, "RPBE": -0.44}}, "with_the_guest_on_the_face_of_the_other_material": {"form": "added, 2.0 Å beyond the outermost plane of the face of TaN", "r²SCAN": {"guest_to_neighbours_A": {"Ta": [2.66, 2.67, 2.67]}, "largest_move_of_the_host_A": 0.05, "guest_Bader_charge_e": -0.29, "change_in_work_function_eV": -0.35}}, "notes_on_the_results": {"doubts": ["In r²SCAN, on the faces, the cell without the guest is magnetic, which may be an artefact.", "The clean Rh parts more easily within itself, so this isn't where the joint would break, and its own atoms may also gain by staying on the other face."]}}, "structure": {"about": "The lowest form at the interface, relaxed in r²SCAN, in Å, from the guest outwards. The interface is normal to z.", "cell": [[10.749, 0.0, 0.0], [-5.375, 9.309, 0.0], [-5.375, 3.103, 24.189]], "atoms": "Zn 0.00 0.00 0.00; Rh -1.29 2.30 0.02; Rh -1.30 0.75 -2.20; Rh 1.31 -0.67 2.22; Rh -2.69 -0.09 -0.02; Rh 1.37 -2.32 -0.02; Rh -1.30 -2.37 -0.03; Rh 2.71 0.00 -0.10; Rh 0.05 -1.58 -2.21; Rh 1.42 2.34 -0.04; Rh 1.38 0.75 -2.24; Rh -1.34 -0.85 2.27; Rh 0.15 1.66 2.30; Rh -2.56 1.42 2.27; Rh 0.04 3.06 -2.20; Rh -2.64 -1.60 -2.21; Rh 0.05 -3.09 2.26; Rh 2.80 1.60 2.07; Rh 2.74 -1.58 -2.23; Ta -0.49 0.49 4.46; Rh 3.94 -0.81 2.09; Rh -3.95 2.25 -0.03; Rh -2.62 3.06 -2.20; Rh -3.97 0.73 -2.23; Rh 0.05 4.62 0.02; Rh -1.28 -0.80 -4.37; Rh -3.98 -2.41 -0.03; Rh 0.05 1.51 -4.41; Rh -1.27 -3.92 -2.21; Rh 2.75 3.06 -2.24; Rh 4.04 -2.37 -0.03; Rh -2.60 -3.17 2.27; Rh -1.29 3.85 2.37; Rh 1.41 -0.83 -4.41; Rh 2.62 -3.17 2.28; Rh 1.42 -3.91 -2.21; Rh 4.08 0.74 -2.26; Rh -4.09 -0.93 2.23; Rh 1.43 3.95 2.27; Ta 1.68 -1.69 4.45; Ta 2.39 1.16 4.45; Ta -1.28 -2.36 4.46; Rh -2.65 4.62 0.02; Rh -2.63 1.54 -4.42; Rh 0.07 -3.16 -4.38; Rh 5.40 -0.09 -0.08; Rh 2.73 1.51 -4.43; Ta -3.33 -0.15 4.46; Ta 0.33 3.32 4.49; Ta -2.54 2.71 4.49; Rh -3.91 3.69 2.28; Rh -5.29 1.40 2.07; Rh -3.97 -0.80 -4.40; Rh -1.29 3.84 -4.42; Rh -2.64 -3.14 -4.37; Rh 1.38 3.83 -4.41; N -0.03 -1.18 5.92; Rh 4.08 -3.93 -2.20; Rh 5.42 -1.61 -2.24; Rh 2.76 -3.16 -4.41; Rh 4.10 -0.82 -4.42; N 0.77 1.68 5.95; N -2.10 1.00 5.95; Ta 4.59 -0.95 4.45; Rh -5.30 3.07 -2.23; Rh 5.26 -3.13 2.28; Rh 0.10 -0.08 -6.58; N 2.88 -0.47 5.92; Ta -4.15 -3.12 4.46; N -2.93 -1.88 5.92; Ta 3.74 -3.81 4.50; Rh -6.62 2.30 -0.09; Rh -5.29 4.64 -0.03; Rh -1.29 -2.36 -6.51; Rh -3.97 3.85 -4.41; Rh -2.62 0.02 -6.57; Rh -5.32 1.53 -4.42; N 2.04 -3.33 5.95; Rh -1.27 2.29 -6.63; Rh 1.40 2.25 -6.62; Rh 1.45 -2.40 -6.57; Rh 2.78 -0.06 -6.62; N -1.28 3.84 5.97; Ta -5.43 2.02 4.45; Ta -0.45 0.49 7.35; N 1.60 4.55 5.95; Rh 5.43 -3.15 -4.41; Ta 1.62 -1.65 7.34; N -4.99 0.29 5.92; Ta -1.28 -2.36 7.34; Ta 2.44 1.21 7.34; Rh -6.52 3.81 2.21; N -4.18 3.15 5.95; Ta -4.57 4.84 4.46; Rh -4.00 2.31 -6.61; Ta -3.34 -0.21 7.34; Rh 0.01 -4.70 -6.57; Rh 4.06 2.27 -6.61; Ta 0.37 3.36 7.36; Rh 6.77 -3.94 -2.20; Rh 4.13 -2.35 -6.62; N 4.94 -2.61 5.95; Ta -2.52 2.65 7.36; Rh 5.44 0.00 -6.62; Rh 2.74 -4.70 -6.63; Ta 4.52 -0.93 7.34; N -0.04 -1.18 8.78; Rh 0.09 -1.72 -8.70; Rh -6.68 3.84 -4.41; Rh -1.14 0.74 -8.84; N 0.79 1.68 8.78; Ta -4.17 -3.08 7.35; Rh 1.44 0.56 -8.91; N -2.11 0.98 8.78; Rh -2.53 -1.50 -8.70; Rh -7.96 4.62 -0.01; N 2.86 -0.46 8.78; Ta -5.42 1.94 7.34; Ta -1.69 5.52 7.36; Rh 0.03 3.10 -8.90; N -2.93 -1.88 8.78; Rh 2.83 -1.71 -8.90; N -7.09 2.41 5.92; N 2.03 -3.32 8.78; Rh -1.41 -3.88 -8.70; Ta -7.55 4.06 4.46; N -1.28 3.84 8.79; Rh 6.80 -2.31 -6.58; Rh -3.91 0.87 -8.90; Rh 2.61 3.05 -8.90; Rh -2.58 3.07 -8.90; Rh 5.43 -4.68 -6.63; Rh 1.34 -4.04 -8.84; Rh 4.09 0.74 -8.97; Ta -4.59 4.80 7.34; N -6.25 5.27 5.92; N -5.00 0.27 8.78; N -4.19 3.13 8.78; Ta -0.45 0.49 10.22; N 4.93 -2.59 8.79; Ta 1.62 -1.65 10.22; Rh 4.08 -3.96 -8.90; Ta -1.28 -2.36 10.22; Ta 2.44 1.21 10.23; Rh 5.57 -1.47 -8.91; Ta -3.35 -0.21 10.22; Ta 0.37 3.36 10.21; Ta -2.53 2.65 10.21; Rh -5.48 3.12 -8.91; Ta -0.06 -1.08 -11.07; Ta 0.81 1.73 -11.08; Ta -7.49 4.08 7.34; Ta -2.18 0.95 -11.08; Rh 8.07 -4.71 -6.57; Ta -4.17 -3.08 10.22; Ta 2.84 -0.39 -11.10; N -7.07 2.41 8.78; N -0.03 -1.18 11.64; Ta 2.04 -3.24 -11.08; Ta -1.69 5.51 10.21; Rh 6.71 -3.80 -8.84; Ta -5.42 1.94 10.23; N 0.77 1.68 11.62; Ta -0.78 -4.06 -11.07; N -2.11 1.00 11.62; Ta 3.74 2.39 -11.10; N -6.25 5.27 8.78; N 2.87 -0.48 11.65; Ta -6.23 -0.93 10.23; N -2.93 -1.88 11.64; Ta -4.59 4.80 10.22; Ta -4.15 3.09 -11.08; N -1.28 3.84 11.60; Ta 4.87 -2.61 -11.08; Ta 5.70 0.22 -11.10; N -4.99 0.29 11.65; N -4.18 3.15 11.62; N 4.94 -2.61 11.62; Ta 4.09 -5.47 -11.10; Ta -7.49 4.08 10.22; N -9.13 4.56 8.78; N -3.33 5.98 11.62; Ta 7.75 -1.95 -11.07; N -7.10 2.40 11.65; Ta 7.05 -4.80 -11.08; N -6.25 5.27 11.64; N -9.16 4.55 11.62"}, "run_times": ["relaxations with the learned potential PET-MAD, which propose the guest's sites, 3 runs (108 to 187 atoms): 60 to 356 s each on 16 vCPUs (AMD EPYC, Intel Xeon).", "r²SCAN relaxation, 3 runs (108 to 109 atoms): 135 to 390 s each on 8 vCPUs (AMD EPYC, Intel Xeon).", "r²SCAN single point, with a search for lower electronic states, in the DFT code, 3 runs (108 to 187 atoms): 35 to 117 s each on one H200.", "r²SCAN single point, with a search for lower electronic states, in the DFT code, 8 runs (108 to 187 atoms): 315 to 3,940 s each on 16 vCPUs (AMD EPYC, Intel Xeon).", "PBEsol stresses of the perfect crystal, for its lattice, in the DFT code (1 atoms): 6 s on 16 vCPUs (AMD EPYC).", "PBEsol single point, with a search for lower electronic states, in the DFT code (108 atoms): 144 s on 16 vCPUs (AMD EPYC).", "PBEsol single point, with a search for lower electronic states, in the DFT code, 5 runs (108 to 188 atoms): 25 to 88 s each on one H100.", "RPBE stresses of the perfect crystal, for its lattice, in the DFT code (1 atoms): 5 s on 16 vCPUs (AMD EPYC).", "RPBE single point, with a search for lower electronic states, in the DFT code (108 atoms): 782 s on 16 vCPUs (Intel Xeon).", "RPBE single point, with a search for lower electronic states, in the DFT code, 3 runs (108 to 187 atoms): 24 to 68 s each on one H200.", "r²SCAN relaxation, 2 runs (187 atoms): 17 to 68 s each on one H200.", "r²SCAN relaxation, 8 runs (187 atoms): 326 to 795 s each on 16 vCPUs (AMD EPYC, Intel Xeon).", "PBEsol single point, with a search for lower electronic states, in the DFT code, 2 runs (187 atoms): 43 to 46 s each on one H200.", "RPBE single point, with a search for lower electronic states, in the DFT code, 4 runs (187 to 188 atoms): 55 to 86 s each on one H100.", "r²SCAN relaxation, 5 runs (187 to 188 atoms): 73 to 91 s each on one H100.", "r²SCAN single point, with a search for lower electronic states, in the DFT code, 3 runs (187 to 188 atoms): 137 to 164 s each on one H100."]}